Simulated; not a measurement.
{"formula": "BaCuAl", "space_group": "P2_13", "property": "relaxed structure and formation energy", "method": {"name": "r²SCAN", "program": "dft", "known_error": "On alloys and other crystals with few anions or none in our tests, it missed measured formation enthalpies by 0.05 eV per atom and volumes by 1.5% on average. Its competing phases and elements may have used any of our builds. Put on one zero, their energies agreed within 0.13 meV per atom in nine of ten, but about one magnetic run in fifty ended in another state."}, "notes": ["A learned potential took the relaxation's first steps, and DFT finished it. No distortion of lower symmetry was looked for, except any that an order of spins or orbitals brings, so the crystal may be unstable against one.", "The hull is built from a list of measured and predicted phases of these elements, in the same method. Most of those were relaxed by a learned potential and then loosely by DFT, which in a few left the potential's cell as it was.", "In our tests the cohesive energies of 22 transition metals missed by 0.4 eV per atom on average, and a compound carries its elements' errors in proportion.", "The states at the Fermi level are averaged over about 0.1 eV.", "The formation energy is relative to bcc Ba, fcc Cu and fcc Al."], "values": {"formation_energy_eV_per_atom": -0.207, "energy_above_hull_meV_per_atom": 36, "cohesive_energy_eV_per_atom": 3.38, "band_gap_eV": 0.0, "states_at_fermi_level_per_eV_per_atom": 0.23, "unenhanced_sommerfeld_coefficient_mJ_per_K2_per_mol_of_atoms": 0.54, "density_g_per_cm3": 4.73, "volume_Å3_per_atom": 26.65, "magnetic_order": "none", "dimensions_of_bonding": 3, "is_polar": false, "nearest_neighbours_Å": {"Cu–Al": 2.45, "Ba–Cu": 3.09}, "neighbours": {"Ba": "4 Cu (1 at 3.09 and 3 at 3.46 Å) and 7 Al (1 at 3.56, 3 at 3.67 and 3 at 3.70 Å)", "Cu": "3 Al at 2.45 Å and 4 Ba (1 at 3.09 and 3 at 3.46 Å)", "Al": "3 Cu at 2.45 Å and 7 Ba (1 at 3.56, 3 at 3.67 and 3 at 3.70 Å)"}, "lowest_mixture_of_other_formulas": [{"formula": "BaCu2Al3", "space_group": "Cmcm", "share_of_atoms": 0.5, "formation_energy_eV_per_atom": -0.336, "structure_is_from": "OQMD"}, {"formula": "BaCu2Al", "space_group": "R-3m", "share_of_atoms": 0.333, "formation_energy_eV_per_atom": -0.224, "structure_is_by_analogy": true}, {"formula": "Ba", "share_of_atoms": 0.167}], "energy_above_that_mixture_meV_per_atom": 36}, "structure": {"cell": {"a": 6.838}, "sites": [["Ba", "4a", 0.1011, 0.1011, 0.1011], ["Cu", "4a", 0.8405, 0.8405, 0.8405], ["Al", "4a", 0.4014, 0.4014, 0.4014]], "relaxed_in": "r²SCAN", "before_relaxation": {"source": "a calculated one from the Alexandria database", "space_group": "P2_13", "cell": {"a": 6.876}, "sites": [["Ba", "4a", 0.1035, 0.1035, 0.1035], ["Cu", "4a", 0.8388, 0.8388, 0.8388], ["Al", "4a", 0.4027, 0.4027, 0.4027]]}}, "notes_on_the_results": {"notes": ["Another structure of this formula, one from Alexandria in space group P4/nmm, lies 8 meV per atom above the crystal.", "No lower state came from starting with parallel spins.", "It has no gap, as the valence and conduction bands overlap, by at least 0.46 eV."]}, "run_times": {"relaxation_and_ground_state": ["The learned potential PET-MAD, first guess at the structure, which DFT may not use (12 atoms): 16 s on 4 vCPUs (AMD EPYC).", "r²SCAN single point, 5 runs (12 atoms): from 7 s (5×5×5 k-mesh, light settings) to 15 s (250 k-points) on 4 vCPUs (AMD EPYC), summing to 63 s.", "r²SCAN relaxation (12 atoms, 128 k-points, 4 steps): 6 s on 16 vCPUs (AMD EPYC).", "r²SCAN single point with band energies, 2 runs (12 atoms, 128 k-points): 13 s (bands at 58 k-points) and 20 s (bands at 163 k-points) on 16 vCPUs (AMD EPYC).", "r²SCAN single point with band energies (12 atoms, 128 k-points, bands at 15 k-points): 23 s on 4 vCPUs (AMD EPYC).", "Together these used 17 vCPU-minutes."]}}